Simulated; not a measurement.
{"formula": "K2TeO2F4", "space_group": "I4/m", "property": "electric field gradients and quadrupole couplings", "method": {"name": "r²SCAN", "program": "dft", "known_error": "In our tests on 74 crystals, 83 quadrupole couplings of various elements lay typically 10% from the measured ones, and within 25% four times in five, though small ones can be far off."}, "notes": ["The gradients are for atoms at rest. Vzz is the tensor's principal value of largest size. A coupling is the size of eQVzz/h, for the isotope's tabulated quadrupole moment Q (Stone, IAEA, INDC(NDS)-0833, 2021).", "Spin–orbit coupling is left out, which can move the gradients at and beside Te. In our tests it moved some heavy elements' by next to nothing, and Bi's in Bi₂Se₃ by over half.", "The remaining notes are on the crystal's structure and ground state.", "The gap in r²SCAN is typically 20 to 30% too narrow, by our tests."], "structure": {"cell": {"a": 5.675, "c": 9.544}, "sites": [["K", "4d", 0, 0.5, 0.25], ["Te", "2a", 0, 0, 0], ["O", "4e", 0, 0, 0.1896], ["F", "8h", 0.1688, 0.2973, 0]], "relaxed_in": "r²SCAN", "starting_structure": "a calculated one, made by putting other elements into a structure from the Materials Project or the Crystallography Open Database and relaxing it with the learned potential PET-OMat"}, "values": {"sites": {"K": {"Vzz_1e21_V_per_m2": 0.31, "asymmetry": 0.0, "Vzz_axis": "along c", "isotope": "39K", "quadrupole_coupling_size_MHz": 0.455, "highest_NQR_line_MHz": 0.228}, "Te": {"Vzz_1e21_V_per_m2": -49.2, "asymmetry": 0.0}, "O": {"Vzz_1e21_V_per_m2": 17.0, "asymmetry": 0.0, "isotope": "17O", "quadrupole_coupling_size_MHz": 10.5, "highest_NQR_line_MHz": 3.15}, "F": {"Vzz_1e21_V_per_m2": 13.9, "asymmetry": 0.09}}}, "ground_state": {"method": "r²SCAN", "program": "dft", "energy_above_hull_meV_per_atom": 0, "magnetic_order": "none"}, "run_times": {"this_property": ["r²SCAN single point with electric field gradients (9 atoms, 245 k-points): 9 s on 4 vCPUs (Intel Xeon)."]}}